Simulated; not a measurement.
{"formula": "RhGa3", "space_group": "P4_2/mnm", "property": "relaxed structure and ground state", "method": {"name": "optB88-vdW", "program": "VASP 6.6.1", "in_general": "The crystal is relaxed with density functional theory in VASP, a plane-wave PAW code, using optB88-vdW, a nonlocal van der Waals functional, with spin. DFT starts from a learned potential's guess (PET-MAD or PET-OMat) where that lies near the starting structure, and from the starting structure too where the guess goes far. A few collinear magnetic orders are tried wherever a moment survives, and the relaxation keeps the starting symmetry unless such an order lowers it. All this is at 0 K, for perfectly ordered crystals, without zero-point energy, spin–orbit coupling or a Hubbard U. VASP gives the energies, forces and stresses, and our own optimiser moves the atoms and the cell, with the stress corrected for the finite cutoff."}, "values": {"volume_Å3_per_atom": 18.01, "density_g_per_cm3": 7.19, "formation_energy_eV_per_atom": -0.379, "band_gap_eV": 0.0, "magnetic_order": "none"}, "structure": {"cell": {"a": 6.554, "c": 6.708}, "sites": [["Rh", "4f", 0.1613, 0.1613, 0], ["Ga", "4c", 0, 0.5, 0], ["Ga", "8j", 0.3556, 0.3556, 0.2522]], "relaxed_in": "optB88-vdW", "starting_structure": "a calculated one from the Materials Project", "before_relaxation": {"space_group": "P4_2/mnm", "cell": {"a": 6.484, "c": 6.594}, "sites": [["Rh", "4f", 0.1601, 0.1601, 0], ["Ga", "4c", 0, 0.5, 0], ["Ga", "8j", 0.3571, 0.3571, 0.2493]]}}, "notes_on_the_results": {"notes": ["Relaxed RhGa₃: space group P4_2/mnm, 16 atoms in the primitive cell, 18.01 Å³ per atom, 7.19 g/cm³", "Neighbours: Rh has 8 Ga (2 at 2.46, 2 at 2.47 and 4 at 2.61 Å) and 1 Rh at 2.99 Å. Ga1 has 2 Rh at 2.46 Å (180° apart) and 8 Ga (4 at 3.02 and 4 at 3.03 Å). Ga2 has 3 Rh (1 at 2.47 and 2 at 2.61 Å) and 5 Ga (1 at 2.68, 2 at 3.02 and 2 at 3.03 Å).", "Formation energy: −0.379 eV per atom, from fcc Rh (space group Fm-3m) and α-Ga (space group Cmce).", "Magnetism: no moments survive from a start with parallel spins.", "Band gap (optB88-vdW): none, as the valence and conduction bands overlap, by at least 0.50 eV. The density of states at the Fermi level, averaged over about 0.1 eV, is 0.20 per eV per atom."]}, "run_times": {"this_calculation": ["VASP, optB88-vdW single point, 2 runs (16 atoms): 54 s (3×3×3 k-mesh, spin-polarised, light settings) and 73 s (150 k-points) on 32 vCPUs.", "The learned potential PET-OMat, finite-difference Hessian to precondition DFT's relaxation (16 atoms): 14 s on 4 vCPUs (Intel Xeon).", "VASP, optB88-vdW relaxation (16 atoms, 5×5×5 k-mesh, 5 steps): 5.5 min on 32 vCPUs (Intel Xeon).", "VASP, optB88-vdW single point with band energies (16 atoms, 150 k-points, bands at 236 k-points): 6.0 min on 32 vCPUs (Intel Xeon).", "Together these used 7.3 vCPU-hours."]}}